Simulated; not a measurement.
{"formula": "ZnAl7", "space_group": "Fm-3m", "property": "Bader charges", "method": {"name": "r²SCAN, with Bader's analysis of the density", "program": "our DFT code", "known_error": "In our tests on over 100 crystals, our DFT code's and VASP's mean charges of an element differed by 0.01 e in the median, and by about 0.3 e at most, in perchlorates, where our DFT code's match a calculation with all the electrons."}, "notes": ["Sites are numbered by element in the order of the structure's list, and are given only where an element's atoms differ by 0.05 e or more.", "A Bader charge is not an oxidation state: in a salt it's usually smaller, and in an alloy it also counts how the atoms share the space.", "Our own script averages the atoms' charges, and gives any maximum of the density on a bond between two like atoms of a non-metal or metalloid to those atoms.", "Electrons between the atoms, as in an electride, count as an atom's unless the density has a maximum there."], "values": {"mean_charges_e": {"Zn": -0.65, "Al": 0.09}, "charges_of_unlike_sites_e": {"Al1": 0.04, "Al2": 0.1}, "mean_basin_volumes_Å3": {"Zn": 17.5, "Al": 15.5}}, "structure": {"cell": {"a": 7.958}, "sites": [["Zn", "4a", 0, 0, 0], ["Al", "4b", 0.5, 0.5, 0.5], ["Al", "24d", 0, 0.25, 0.25]], "relaxed_in": "r²SCAN", "starting_structure": "a calculated one from the Alexandria database"}, "ground_state": {"method": "r²SCAN", "program": "our DFT code", "energy_above_hull_meV_per_atom": 20, "magnetic_order": "none"}, "run_times": {"this_property": ["Our DFT code, r²SCAN single point with Bader charges (8 atoms, 9×9×9 k-mesh): 9 s on 4 vCPUs (AMD EPYC)."]}}